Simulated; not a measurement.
{"formula": "Hf2SnC", "space_group": "P6_3/mmc", "property": "the elastic constants, and the bulk, shear and Young's moduli", "method": {"name": "small strains, starting from the crystal as relaxed in vdW-DF2", "program": "VASP 6.6.1", "run_in": "vdW-DF2", "as_run": ["VASP strained the relaxed crystal, in vdW-DF2."], "in_general": "The cell is strained slightly along each independent direction, its atoms are relaxed, and the elastic constants are read from the stresses, in the ground state's own method and magnetic order. The moduli are Hill's means for a dense polycrystal at 0 K. They say how a perfect crystal gives at first, and nothing of when it yields or breaks. Our DFT code, VASP or ABINIT gives the forces and stresses, and our own scripts fit the constants to them. Outside our DFT code they also relax the atoms, and they correct VASP's stress for its cutoff."}, "notes": ["VASP strained the relaxed crystal, in vdW-DF2."], "values": {"bulk_modulus_in_GPa": 119, "shear_modulus_in_GPa": 72, "Young's_modulus_in_GPa": 180}, "structure": {"cell": {"a": 3.426, "c": 14.66}, "sites": [["Hf", "4f", "1/3", "2/3", 0.584], ["Sn", "2c", "1/3", "2/3", 0.25], ["C", "2a", 0, 0, 0]], "relaxed_in": "vdW-DF2", "starting_structure": "a calculated one from the Materials Project"}, "notes_on_the_results": {"notes": ["Elastic constants in GPa (atoms relaxed under strains of about 2%, x along a and y in the plane of a and b): C₁₁ = 210, C₁₂ = 67.7, C₁₃ = 74.5, C₃₃ = 221, C₄₄ = 73.9.", "A polycrystal, by Hill's mean: bulk modulus 119 GPa, shear modulus 72.2 GPa, Young's modulus 180 GPa, Poisson's ratio 0.25."]}, "run_times": {"this_calculation": ["The learned potential PET-OMat, finite-difference Hessian to precondition DFT's relaxation, 4 runs (8 atoms): 10 s each on 4 vCPUs (AMD EPYC), summing to 40 s.", "VASP, vdW-DF2 relaxation in a fixed cell for the elastic constants, 4 runs (8 atoms, 2,000 k-points): from 8.9 min (3 steps) to 89 min (4 steps) on 16 vCPUs, summing to 2.3 h.", "Together these used 38 vCPU-hours."]}}